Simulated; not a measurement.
{"formula": "YScCu2As4", "space_group": "P4mm", "property": "Bader charges", "method": {"name": "r²SCAN, with Bader's analysis of the density", "program": "our DFT code", "known_error": "In our tests on over 100 crystals, our DFT code's and VASP's mean charges of an element differed by 0.01 e in the median, and by about 0.3 e at most, in perchlorates, where our DFT code's match a calculation with all the electrons."}, "notes": ["Sites are numbered by element in the order of the structure's list, and are given only where an element's atoms differ by 0.05 e or more.", "A Bader charge is not an oxidation state: in a salt it's usually smaller, and in an alloy it also counts how the atoms share the space.", "Our own script averages the atoms' charges, and gives any maximum of the density on a bond between two like atoms of a non-metal or metalloid to those atoms.", "Electrons between the atoms, as in an electride, count as an atom's unless the density has a maximum there."], "structure": {"cell": {"a": 3.828, "c": 9.723}, "sites": [["Y", "1a", 0, 0, 0], ["Sc", "1b", 0.5, 0.5, 0.4658], ["Cu", "2c", 0.5, 0, 0.7248], ["As", "1a", 0, 0, 0.5629], ["As", "1b", 0.5, 0.5, 0.8882], ["As", "2c", 0.5, 0, 0.2419]], "relaxed_in": "r²SCAN", "starting_structure": "a calculated one from the Open Quantum Materials Database"}, "values": {"mean_charges_e": {"Y": 1.74, "Sc": 1.64, "Cu": 0.11, "As": -0.9}, "charges_of_unlike_sites_e": {"As1": -1.1, "As2": -1.2, "As3": -0.64}, "mean_basin_volumes_Å3": {"Y": 14.8, "Sc": 11.2, "Cu": 12.8, "As": 22.7}}, "ground_state": {"method": "r²SCAN", "program": "our DFT code", "energy_above_hull_meV_per_atom": 14, "magnetic_order": "none"}, "run_times": {"this_property": ["Our DFT code, r²SCAN single point with Bader charges (8 atoms, 600 k-points): 39 s on 4 vCPUs (AMD EPYC)."]}}